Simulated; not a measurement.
{"formula": "TaFe2B2", "space_group": "P2_1/m", "property": "orbital make-up of the electronic states", "method": {"name": "r²SCAN, with Löwdin's projections of the states", "program": "our DFT code", "known_error": "In our tests on 61 crystals, our DFT code and VASP agreed within 0.05 eV on a centre and 1 point on a share nine times in ten, but another choice of orbitals often changes a share by 10 to 60% of itself, and typically moves a centre by 0.1 eV, or by 0.3 for an early metal's d and 0.7 for a metal's p."}, "notes": ["Our DFT code projects the states on free atoms' orbitals, made orthogonal by Löwdin's method, and our own script averages over energy, so counts and shares are approximate.", "A shell's centre is the mean energy of the middle 80% of its filled states, over all its element's atoms, and its marks are the means around their 10% and 90% points. Its count includes its share of the bonds, so a formally empty shell has one too.", "Energies are from the Fermi level, and states are counted down to −12 eV, or −17 for Ta 5d and B 2p. A shell may have gaps between its marks, so its centre is a mean and needn't be a level. Weight in a distant band can pull a mark far out, and the centre too.", "Densities of states are of both spins, and are converged to about 5%, except beside narrow peaks and in dips. Those at the Fermi level are averaged over about 0.1 eV, so beside a steep edge they take in its tail.", "The rest of the states lies in shells that aren't named, such as most elements' outer s, or in no orbital, as between the atoms. Most metals' empty p shells aren't projected on, so their neighbours' counts and shares take in part of that weight.", "These states are calculated without spin–orbit coupling, which would split Ta 5d.", "The remaining notes are on the crystal's structure and ground state.", "r²SCAN puts the magnetic metals Cr, Fe and Co too low in energy beside many of their compounds, so one that has been made can seem unstable, most of all where that element is among its competing phases.", "r²SCAN can give a metal moments that are too large, or that the real one lacks, and can choose the wrong order."], "caution": "The crystal's structure or ground state is in some doubt; see the notes after the results.", "values": {"filled_shells": {"Ta 5d": {"electrons_per_atom": 3.9, "centre_eV": -3.51, "lower_mark_eV": -7.7, "upper_mark_eV": -0.8}, "Fe 3d": {"electrons_per_atom": 6.8, "centre_eV": -2.74, "lower_mark_eV": -5.3, "upper_mark_eV": -0.8}, "B 2p": {"electrons_per_atom": 2.7, "centre_eV": -4.64, "lower_mark_eV": -8.4, "upper_mark_eV": -1.8}}, "states_at_the_fermi_level_per_eV_per_atom": 0.47, "mean_states_per_eV_per_atom_in_ranges_from_the_fermi_level": {"−1.5 to 0 eV": 0.53, "−0.3 to 0 eV": 0.5, "0 to 0.3 eV": 0.43, "0 to 1.5 eV": 0.56}, "shares_at_the_fermi_level_percent": {"Fe 3d": 62, "Ta 5d": 21, "B 2p": 12, "the rest": 5}, "states_at_the_fermi_level_per_eV_per_atom_of_its_element": {"Ta 5d": 0.49, "Fe 3d": 0.72, "B 2p": 0.15}}, "structure": {"cell": {"a": 3.752, "b": 3.014, "c": 8.82, "beta": 95.99}, "sites": [["Ta", "2e", 0.1863, 0.25, 0.2442], ["Fe", "2e", 0.3505, 0.25, 0.9009], ["Fe", "2e", 0.7505, 0.25, 0.5025], ["B", "2e", 0.29, 0.25, 0.6646], ["B", "2e", 0.8689, 0.25, 0.9793]], "relaxed_in": "r²SCAN", "starting_structure": "a calculated one from the Alexandria database"}, "ground_state": {"method": "r²SCAN", "program": "our DFT code", "energy_above_hull_meV_per_atom": 145, "magnetic_order": "ferrimagnetic", "kind_of_order_is_decided_in_this_method": false}, "notes_on_the_results": {"notes": ["Within 1.5 eV of the Fermi level the density of states, per eV and atom and averaged over about 0.1 eV, is highest (0.89) at +1.30 eV. Within 1.5 eV of the Fermi level it is lowest (0.42) at +0.15 eV.", "The remaining notes are on the crystal's structure and ground state.", "Another structure of this formula, one from Alexandria in space group I4/mmm, lies 90 meV per atom below the crystal.", "The magnetic order is undecided, since the lowest states are too close to rank with confidence."]}, "run_times": {"this_property": ["Our DFT code, r²SCAN single point with density of states (10 atoms, 480 k-points, 3,168-point k-mesh for the density of states, spin-polarised): 99 s on 16 vCPUs (Intel Xeon)."]}}